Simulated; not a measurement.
{"material": "perovskite SrTiO₃ with 4 La for Sr and 4 Ga for Ti in 8 formula units, with its cations in a quasi-random order, stress-free", "wanted": "its permittivity, soft modes and gap, as a capacitor's dielectric", "series": ["perovskite SrTiO₃ with 4 La for Sr and 4 M for Ti in 8 formula units, with its cations in a quasi-random order, stress-free: M changes", "perovskite SrTiO₃ with 4 La for Sr in 8 formula units, made neutral, with its cations in a quasi-random order, stress-free: what makes it neutral changes", "perovskite SrTiO₃ with n times 1 La for Sr and 1 Ga for Ti, with its cations in a quasi-random order, stress-free: the share changes", "perovskite ATiO₃ with 4 La for A and 4 Ga for Ti in 8 formula units, with its cations in a quasi-random order, stress-free: A changes"], "method": "Plane-wave PAW DFT in VASP 6.6.1 (a patched build, r10), at 0 K and without spin, in a neutral periodic cell, Sr₄La₄Ti₄Ga₄O₂₄. It has a cutoff of 600 eV, mostly the GW potentials, a correction for Pulay stress, and 8 k-points, moved a quarter of a step off Γ. Its cations' order is the one in that cell whose pair correlations are nearest to a random alloy's. The learned potential PET-MAD searched for distortions from 34 shaken starts, and PBEsol relaxed its lowest 3 minima and went on from the lowest. As the cell repeats, its added La and Ga atoms form an endless network of sites under 4 Å apart. Each functional relaxed the atoms and the lattice itself, and went on downhill wherever a vibration at Γ was unstable, alone or with a strain, whose stiffness was taken from the learned potential. So only distortions with this cell's period were tried. Force constants are by central differences: along all 117 directions in PBEsol, and along the soft and polar ones (19 in r²SCAN+rVV10 and 20 in the LDA) in the others, with PBEsol's between the rest. Optical permittivities and Born charges are by perturbation theory, which VASP doesn't have for meta-GGAs. So each permittivity that is labelled r²SCAN+rVV10 has that functional's structure and forces, but PBEsol's optical part and Born charges on that structure. For fields of 1 MV/cm, the atoms are relaxed at fixed strain under the field's forces on their zero-field Born charges, with the symmetry that the field leaves. Gaps are on a finer mesh through Γ. A hybrid's is for the r²SCAN+rVV10 structure, as PBEsol's gap there plus the hybrid's change from it on a coarse mesh. The dielectric-dependent hybrid is PBE0 with its share of exact exchange set to 1 over PBEsol's mean optical permittivity there. In r²SCAN+rVV10 the force on an atom of Ga has a numerical ripple as it crosses the real-space grid. That was measured by sliding the whole crystal rigidly, at one k-point, and taken off the force constants, though some of it remains in the structure and in the values in a field. ", "definitions": "Permittivities are relative and at fixed strain, for one domain with classical ions at 0 K, and have no part from moving walls, hopping defects or carriers. a, b and c are the conventional axes of the ideal perovskite structure, as this cell deforms them. Where it shears them, values along a, b and c are along the three perpendicular directions that lie nearest to them. A mean is a third of the trace. A numerical range is for every force constant being 0.1 eV/Å² stiffer or softer, and a permittivity is given as over a value where a direction that carries a dipole is too flat to resolve. The permittivity between two fields is the change in electric displacement over the change in field, each applied to the relaxed cell. An axis's soft mode is the lowest transverse vibration that gives at least a tenth of the ions' permittivity along it, or else the one that gives most. Where several give about a tenth, a slight change in the forces can change which that is. A negative frequency is an imaginary one. A polar distortion is one that allows a polarisation which the ions on their ideal sites wouldn't, and may be only a dopant's off-centring. Shifts are from the nearest ideal sites, less the anions' mean shift. Their polarisation has no part from the electrons, and includes that of the atoms that move around a dopant or vacancy, which isn't ferroelectricity. Space groups hold within 0.012 Å, and coordinations are Hoppe's effective ones. A cell's framework is the bonds of the cations on Ti's sites, up to 1.3 times each one's mean length. The cell counts as its phase while it keeps most of the ideal framework's bonds, gains few others, and keeps roughly its shape, so it may be tilted, distorted, or rebuilt around a dopant.", "known_errors": ["Against measurements, where the first method is judged by marks that were set beforehand. In these checks alone, a cell with any polar distortion counts as having a 1/ε of 0, since none of the measured crystals is ferroelectric.", "1/ε of titanates and KTaO₃ at room temperature, in r²SCAN+rVV10, PBEsol and the LDA: 5 values are off by a mean 46%, 61% and 32%, or with signs −43%, −61% and −12% (mark 20%). That misses. Scored again afterwards, with each polar cell's own permittivity: 5 values are off by a mean 36%, 42% and 32%, or with signs −33%, −41% and −12%.", "1/ε of rutile, titanates and BaZrO₃ under 50 K, in r²SCAN+rVV10, PBEsol and the LDA: 6 values are off by a mean 32%, 49% and 31%, or with signs −27%, −49% and −2.7% (mark 20%). That misses.", "1/ε between undoped oxides or their axes, in r²SCAN+rVV10, PBEsol and the LDA: 20 changes are off by 23%, 24% and 26% of their mean size (mark 50%); the sign is right in 20, 20 and 20 of 20 (mark 80%). That passes. Scored again afterwards, with each polar cell's own permittivity: 20 changes are off by 24%, 26% and 26% of their mean size; the sign is right in 20, 19 and 20 of 20.", "1/ε with doping or alloying, in rutile, perovskites and MgO, where Al in rutile has only a sign, in r²SCAN+rVV10, PBEsol and the LDA: 7 changes are off by 132%, 122% and 136% of their mean size (mark 50%); the sign is right in 8, 5 and 7 of 10 (mark 80%). That misses. Scored again afterwards, with each polar cell's own permittivity: 7 changes are off by 62%, 72% and 63% of their mean size; the sign is right in 8, 6 and 7 of 10.", "Whether a crystal, alloy or strained film is ferroelectric when cold, in r²SCAN+rVV10, PBEsol and the LDA: it's right in 17, 15 and 17 of 19 (mark 80%). That passes.", "SrTiO₃'s permittivity between ±1 MV/cm at room temperature, from a fit that is probably extrapolated, and which of two directions in rutile a field lowers more, in r²SCAN+rVV10, PBEsol and the LDA: 1 value is off by 39%, 54% and 17%, or with signs 39%, 54% and 17% (mark 30%); the sign is right in 1, 1 and 1 of 1 (mark 100%). That misses.", "Undoped oxides' soft modes at room temperature, in r²SCAN+rVV10, PBEsol and the LDA: 11 values are off by a mean 17%, 27% and 15%, or with signs −14%, −27% and −9% (mark 15%). That misses.", "Undoped oxides' lattice constants at room temperature, in r²SCAN+rVV10, PBEsol and the LDA: 12 values are off by a mean 0.2%, 0.3% and 1.2%, or with signs −0.2%, −0.3% and −1.2% (mark 0.5%). That passes.", "Undoped oxides' optical permittivity, which for the first method is PBEsol's on its structure, in r²SCAN+rVV10, PBEsol and the LDA: 7 values are off by a mean 15%, 16% and 15%, or with signs 15%, 16% and 15% (mark 10%). That misses.", "Undoped oxides' gaps, mostly optical ones, in HSE06, the dielectric-dependent hybrid, r²SCAN+rVV10, PBEsol and the LDA: 18 values are off by a mean 8%, 6%, 29%, 42% and 40%, or with signs −2.6%, 3.0%, −29%, −42% and −40% (mark 10%); 11 changes are off by 38%, 20%, 38%, 48% and 43% of their mean size (mark 50%); the sign is right in 10, 11, 10, 9 and 10 of 11 (mark 80%). That passes.", "Undoped SrTiO₃ is slightly ferroelectric here in r²SCAN+rVV10 and PBEsol, but not in the LDA, so a change that undoes this can raise its permittivity. The real crystal isn't polar even when cold, because of its ions' quantum motion, which is left out here.", "A ferroelectric cell's permittivity is that of one frozen domain. So a dopant or strain that makes it more polar can lower it here, and yet raise it at room temperature, by bringing the Curie point nearer. No such permittivity has a check against measurements.", "A finer k-mesh moved a soft mode's force constant by up to 0.1 eV/Å² in rutile, anatase and SrTiO₃, which is about 3% of a permittivity of 100, and 30% of one of 1,000. Equivalent axes can differ by as much. Four cases were repeated whole on finer meshes, which moved their gaps by under 1%.", "In the first 63 repeats in Quantum ESPRESSO, with other potentials, PBEsol's 1/ε differed by a median 3%. Soft crystals differed more: KTaO₃'s permittivity was about 330 here and 2,500 there, and BaO's 109 and 75.", "A doped cell is one arrangement, and not an average over them. So the arrangement, and the cell's shape, can decide the sign of a change, and of a trend with the share.", "The learned potential slightly favours polar forms. Of the first 135 cells that were searched again from another seed, two ended lower, by 1 and 4 meV per formula unit. "], "doubts": ["Some of these results are doubtful; see the notes after them."], "static_permittivity_along_a_b_c": {"r²SCAN+rVV10": [60.6, 53.5, 59.7], "PBEsol": [69.8, 58.1, 67.2], "LDA": [53.2, 48.3, 53.8]}, "mean_static_permittivity": {"r²SCAN+rVV10": 58.0, "PBEsol": 65.1, "LDA": 51.8}, "principal_static_permittivities": {"r²SCAN+rVV10": [47.6, 58.7, 67.5], "PBEsol": [51.1, 67.0, 77.1], "LDA": [42.4, 52.7, 60.2]}, "optical_permittivity_along_a_b_c": {"PBEsol on the r²SCAN+rVV10 structure": [5.44, 5.43, 5.52], "PBEsol": [5.43, 5.41, 5.5], "LDA": [5.41, 5.4, 5.49]}, "along a (the most polarisable axis in PBEsol)": {"static_permittivity's_numerical_range": {"r²SCAN+rVV10": [58.5, 63.3], "PBEsol": [66.9, 73.2], "LDA": [51.6, 55.0]}, "permittivity_between_fields_of_±1_MV_per_cm": {"r²SCAN+rVV10": 57.2, "PBEsol": 63.5, "LDA": 51.5}, "polarisation_gained_in_each_field_uC_per_cm2": {"r²SCAN+rVV10": [4.92, 5.03], "PBEsol": [5.39, 5.67], "LDA": [4.43, 4.51]}, "energy_stored_in_each_field_J_per_cm3": {"r²SCAN+rVV10": [2.38, 2.47], "PBEsol": [2.55, 2.7], "LDA": [2.18, 2.23]}}, "soft_mode_along_a_b_c_per_cm": {"r²SCAN+rVV10": [129, 143, 129], "PBEsol": [116, 126, 101], "LDA": [136, 229, 136]}, "its_share_of_the_ions'_permittivity": {"r²SCAN+rVV10": [0.26, 0.21, 0.2], "PBEsol": [0.17, 0.12, 0.12], "LDA": [0.11, 0.15, 0.24]}, "the_cell's_lowest_and_highest_optical_vibration_per_cm": {"PBEsol": [50, 778]}, "gap_eV": {"r²SCAN+rVV10": 2.91, "PBEsol": 2.55, "LDA": 2.53, "HSE06": 4.1, "dielectric-dependent hybrid": 4.22}, "dielectric-dependent_hybrid's_share_of_exact_exchange": 0.183, "space_group": {"r²SCAN+rVV10": "P1, with a polar distortion", "PBEsol": "P1, with a polar distortion", "LDA": "P1, with a polar distortion"}, "a_b_c_A": {"r²SCAN+rVV10": [3.877, 3.888, 3.906], "PBEsol": [3.875, 3.885, 3.9], "LDA": [3.837, 3.848, 3.868]}, "angles_deg": {"r²SCAN+rVV10": [90.3, 90.0, 90.1], "PBEsol": [90.3, 90.0, 90.1], "LDA": [90.4, 90.0, 90.0]}, "volume_per_formula_unit_A3": {"r²SCAN+rVV10": 58.88, "PBEsol": 58.7, "LDA": 57.1}, "mean_polar_shift_of_Ti_along_a_b_c_A": {"r²SCAN+rVV10": [-0.014, -0.012, 0.012], "PBEsol": [-0.011, -0.009, 0.018], "LDA": [-0.012, -0.01, 0.011]}, "polarisation_of_the_ions'_shifts_by_formal_charges_uC_per_cm2": {"r²SCAN+rVV10": 1.8, "PBEsol": 2.8, "LDA": 1.8}, "mean_angle_at_the_anions_that_join_octahedra_deg": {"r²SCAN+rVV10": 165.4, "PBEsol": 163.2, "LDA": 164.0}, "what_explains_them_in_r²SCAN+rVV10": {"by_element": {"Sr": {"mean_bond_A": 2.712, "shortest_bond_A": 2.518, "coordination": 10.4, "largest_shift_A": 0.1, "mean_PBEsol_born_charge_along_a_b_c_e": [2.6, 2.67, 2.68]}, "La": {"mean_bond_A": 2.643, "shortest_bond_A": 2.423, "coordination": 10.1, "largest_shift_A": 0.09, "mean_PBEsol_born_charge_along_a_b_c_e": [4.1, 4.16, 4.39]}, "Ti": {"mean_bond_A": 1.946, "shortest_bond_A": 1.885, "coordination": 6.0, "largest_shift_A": 0.04, "mean_PBEsol_born_charge_along_a_b_c_e": [6.2, 6.09, 6.18]}, "Ga": {"mean_bond_A": 1.976, "shortest_bond_A": 1.947, "coordination": 6.0, "largest_shift_A": 0.02, "mean_PBEsol_born_charge_along_a_b_c_e": [3.7, 3.7, 3.72]}, "O": {"largest_shift_A": 0.35, "mean_PBEsol_born_charge_along_a_b_c_e": [-2.77, -2.77, -2.83]}}, "framework's_bonds": {"ideal": 48, "lost": 0, "new": 0}, "valence_edge": {"over_the_mean_potential_at_the_oxygen_cores_eV": 122.04, "elements'_shares": {"O": 0.95}}, "conduction_edge": {"over_the_mean_potential_at_the_oxygen_cores_eV": 124.95, "elements'_shares": {"Ti": 0.87, "O": 0.09}}}, "changes": {"from": "perovskite SrTiO₃, stress-free", "1000 over the mean static permittivity": {"r²SCAN+rVV10": 15.8, "PBEsol": 12.3, "LDA": 17.8, "methods_agree_on_the_sign": "yes"}, "the permittivity between fields of ±1 MV/cm along the most polarisable axis": {"r²SCAN+rVV10": -181.8, "PBEsol": -203.5, "LDA": -143.5, "methods_agree_on_the_sign": "yes"}, "the gap, in eV": {"r²SCAN+rVV10": 0.53, "PBEsol": 0.43, "LDA": 0.55, "HSE06": 0.61, "dielectric-dependent hybrid": 0.8, "methods_agree_on_the_sign": "yes"}}, "r²SCAN+rVV10_structure": {"cell_A": [[7.754, -0.004, 0.001], [-0.004, 7.775, -0.021], [0.001, -0.021, 7.813]], "fractional_positions": {"Sr": "0.9945 0.9896 0.9962; 0.9949 0.9950 0.4949; 0.9944 0.5057 0.9960; 0.5054 0.9957 0.5028", "La": "0.9936 0.5043 0.5005; 0.5069 0.9962 0.0032; 0.5056 0.5069 0.0064; 0.5048 0.5082 0.5046", "Ti": "0.2488 0.2461 0.2514; 0.2459 0.2489 0.7513; 0.2464 0.7521 0.7506; 0.7523 0.2466 0.2512", "Ga": "0.2488 0.7510 0.2504; 0.7507 0.2487 0.7504; 0.7519 0.7516 0.2502; 0.7511 0.7522 0.7501", "O": "0.2796 0.2597 0.9994; 0.0008 0.2863 0.2338; 0.2213 0.0047 0.2393; 0.2285 0.2482 0.4992; 0.0050 0.2215 0.7698; 0.2865 0.0008 0.7606; 0.2388 0.7412 0.9962; 0.0014 0.7148 0.2730; 0.2904 0.4966 0.2582; 0.2717 0.7501 0.5033; 0.0039 0.7764 0.7314; 0.2189 0.4991 0.7383; 0.7210 0.2601 0.0031; 0.4996 0.2196 0.2673; 0.7762 0.0042 0.2402; 0.7716 0.2498 0.4964; 0.4964 0.2886 0.7282; 0.7136 0.0014 0.7632; 0.7582 0.7409 0.0001; 0.4988 0.7802 0.2259; 0.7129 0.4972 0.2586; 0.7303 0.7480 0.4999; 0.4971 0.7127 0.7677; 0.7815 0.4988 0.7368"}}, "notes_on_the_results": {"doubts": ["In r²SCAN+rVV10, PBEsol and the LDA the cell is polar, so its permittivity may be a frozen ferroelectric's, and far from that at room temperature."]}, "run_times": ["a search with the learned potential PET-MAD, 3 runs (20 to 40 atoms): 95 to 256 s each on 16 vCPUs (AMD EPYC).", "PBEsol relaxation in VASP, 4 runs (40 atoms): 369 to 1,202 s each on 32 vCPUs (AMD EPYC).", "PBEsol forces on displaced atoms in VASP, 13 runs (40 atoms): 1,150 to 2,204 s each on 32 vCPUs (AMD EPYC, Intel Xeon).", "r²SCAN+rVV10 relaxation in VASP, 3 runs (40 atoms): 1,267 to 1,986 s each on 32 vCPUs (AMD EPYC, Intel Xeon).", "PBEsol permittivity and Born charges by perturbation theory in VASP, 2 runs (40 atoms): 2,254 to 2,963 s each on 32 vCPUs (Intel Xeon).", "r²SCAN+rVV10 forces on displaced atoms in VASP, 8 runs (40 atoms): 1,223 to 1,886 s each on 32 vCPUs (AMD EPYC, Intel Xeon).", "r²SCAN+rVV10 forces on a crystal that slides across the grid in VASP, 7 runs (20 to 40 atoms): 327 to 2,487 s each on 16 vCPUs (AMD EPYC, Intel Xeon).", "r²SCAN+rVV10 relaxation under constant forces in VASP, 4 runs (40 atoms): 952 to 1,776 s each on 32 vCPUs (AMD EPYC, Intel Xeon).", "r²SCAN+rVV10 levels on a fine mesh in VASP (40 atoms): 997 s on 32 vCPUs (AMD EPYC).", "PBEsol relaxation under constant forces in VASP, 2 runs (40 atoms): 324 to 363 s each on 32 vCPUs (AMD EPYC, Intel Xeon).", "PBEsol levels on a fine mesh in VASP, 2 runs (40 atoms): 581 to 775 s each on 32 vCPUs (AMD EPYC).", "LDA relaxation in VASP (40 atoms): 354 s on 32 vCPUs (AMD EPYC).", "LDA forces on displaced atoms in VASP, 4 runs (40 atoms): 352 to 1,765 s each on 32 vCPUs (AMD EPYC, Intel Xeon).", "LDA permittivity and Born charges by perturbation theory in VASP (40 atoms): 1,805 s on 32 vCPUs (AMD EPYC).", "LDA relaxation under constant forces in VASP, 2 runs (40 atoms): 440 to 441 s each on 32 vCPUs (AMD EPYC).", "LDA levels on a fine mesh in VASP (40 atoms): 893 s on 32 vCPUs (AMD EPYC).", "HSE06 single point in VASP, 3 runs (20 to 40 atoms): 371 to 1,072 s each on 32 vCPUs (AMD EPYC, Intel Xeon).", "dielectric-dependent hybrid single point in VASP (40 atoms): 901 s on 32 vCPUs (AMD EPYC).", "PBEsol relaxation in VASP, 5 runs (20 atoms): 125 to 456 s each on 16 vCPUs (AMD EPYC).", "PBEsol forces on displaced atoms in VASP, 4 runs (20 atoms): 699 to 1,289 s each on 16 vCPUs (AMD EPYC).", "r²SCAN+rVV10 relaxation in VASP, 3 runs (20 atoms): 293 to 1,291 s each on 16 vCPUs (AMD EPYC).", "PBEsol permittivity and Born charges by perturbation theory in VASP, 2 runs (20 atoms): 640 to 1,308 s each on 16 vCPUs (AMD EPYC).", "r²SCAN+rVV10 forces on displaced atoms in VASP, 6 runs (20 atoms): 593 to 1,835 s each on 16 vCPUs (AMD EPYC).", "LDA relaxation in VASP, 2 runs (20 atoms): 128 to 856 s each on 16 vCPUs (AMD EPYC).", "LDA forces on displaced atoms in VASP, 4 runs (20 atoms): 135 to 422 s each on 16 vCPUs (AMD EPYC, Intel Xeon).", "PBEsol levels on a fine mesh in VASP, 2 runs (20 atoms): 176 to 323 s each on 16 vCPUs (AMD EPYC)."]}